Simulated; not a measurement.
{"formula": "Ir3Zn4", "space_group": "P6_3/m", "property": "relaxed structure and formation energy", "method": {"name": "r²SCAN", "program": "dft", "known_error": "On alloys and other crystals with few anions or none in our tests, it missed measured formation enthalpies by 0.05 eV per atom and volumes by 1.5% on average. Its competing phases and elements may have used any of our builds. Put on one zero, their energies agreed within 0.13 meV per atom in nine of ten, but about one magnetic run in fifty ended in another state."}, "notes": ["A learned potential took the relaxation's first steps, and DFT finished it. No distortion of lower symmetry was looked for, except any that an order of spins or orbitals brings, so the crystal may be unstable against one.", "The values with spin–orbit coupling rest on a further run, with no atom moved. All the others leave it out.", "The hull is built from a list of measured and predicted phases of these elements, in the same method. Most of those were relaxed by a learned potential and then loosely by DFT, which in a few left the potential's cell as it was.", "In our tests the cohesive energies of 22 transition metals missed by 0.4 eV per atom on average, and a compound carries its elements' errors in proportion.", "The states at the Fermi level are averaged over about 0.1 eV.", "A label such as Zn1 counts that element's sites, in the structure's order.", "The formation energy is relative to fcc Ir and hcp Zn.", "Our list of phases has no other structure of this formula, so none was compared."], "structure": {"cell": {"a": 7.077, "c": 4.477}, "sites": [["Ir", "6h", 0.0369, 0.2462, 0.25], ["Zn", "2c", "1/3", "2/3", 0.25], ["Zn", "6h", 0.4615, 0.3794, 0.25]], "relaxed_in": "r²SCAN", "before_relaxation": {"source": "a calculated one from the Open Quantum Materials Database", "space_group": "P6_3/m", "cell": {"a": 7.15, "c": 4.498}, "sites": [["Ir", "6h", 0.0375, 0.2462, 0.25], ["Zn", "2c", "1/3", "2/3", 0.25], ["Zn", "6h", 0.4628, 0.3795, 0.25]]}}, "values": {"formation_energy_eV_per_atom": -0.159, "energy_above_hull_meV_per_atom": 105, "cohesive_energy_eV_per_atom": 4.05, "band_gap_eV": 0.0, "states_at_fermi_level_per_eV_per_atom": 0.44, "unenhanced_sommerfeld_coefficient_mJ_per_K2_per_mol_of_atoms": 1.04, "density_g_per_cm3": 14.33, "volume_Å3_per_atom": 13.87, "magnetic_order": "none", "formation_energy_with_spin_orbit_eV_per_atom": -0.152, "band_gap_with_spin_orbit_eV": 0.0, "states_at_fermi_level_with_spin_orbit_per_eV_per_atom": 0.45, "dimensions_of_bonding": 3, "is_polar": false, "nearest_neighbours_Å": {"Ir–Zn": 2.57, "Zn–Zn": 2.61}, "neighbours": {"Ir": "6 Zn at 2.57 to 2.66 Å and 6 Ir (4 at 2.77 and 2 at 2.82 Å) [anticuboctahedron]", "Zn1": "9 Zn (3 at 2.61 and 6 at 2.77 Å) and 3 Ir at 2.65 Å [anticuboctahedron]", "Zn2": "5 Ir at 2.57 to 2.66 Å and 7 Zn at 2.61 to 2.84 Å [anticuboctahedron]"}, "lowest_mixture_of_other_formulas": [{"formula": "IrZn", "space_group": "C2/m", "share_of_atoms": 0.629, "formation_energy_eV_per_atom": -0.24, "structure_is_from": "OQMD"}, {"formula": "Ir4Zn9", "space_group": "I4/mmm", "share_of_atoms": 0.371, "formation_energy_eV_per_atom": -0.305, "structure_is_from": "our own calculations"}], "energy_above_that_mixture_meV_per_atom": 105}, "notes_on_the_results": {"notes": ["No lower state came from starting with parallel spins."]}, "run_times": {"relaxation_and_ground_state": ["The learned potential PET-MAD, first guess at the structure, which DFT may not use (14 atoms): 13 s on 4 vCPUs (Intel Xeon).", "r²SCAN single point, 5 runs (14 atoms): from 8 s (80 k-points, spin-polarised) to 26 s (539 k-points) on 4 vCPUs, summing to 70 s.", "r²SCAN relaxation, 2 runs (14 atoms): 8 s (216 k-points, 6 steps) and 11 s (539 k-points, 4 steps) on 16 vCPUs (Intel Xeon).", "r²SCAN single point with band energies (14 atoms, 324 k-points, bands at 168 k-points): 12 s on 16 vCPUs (Intel Xeon).", "r²SCAN single point with density of states (14 atoms, 112 k-points, 896-point k-mesh for the density of states): 10 s on 16 vCPUs (Intel Xeon).", "r²SCAN+SOC single point with density of states (14 atoms, 112 k-points, 896-point k-mesh for the density of states): 21 s on 16 vCPUs (Intel Xeon).", "Together these used 22 vCPU-minutes."]}}